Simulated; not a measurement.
{"formula": "VMnRuGe", "space_group": "F-43m", "property": "plasma frequency and Fermi velocity", "method": {"name": "r²SCAN", "program": "The DFT code and BoltzTraP2 26.3.1", "known_error": "In our tests on 28 metals, its plasma frequencies missed the measured ones by 13% in the median and were mostly too high, most of all in the magnets Fe and FeSn, at 1.7 and 2.6 times the measured."}, "notes": ["BoltzTraP2 interpolated the bands from 328 irreducible k-points. The sums over the Fermi surface are at 300 K, without spin–orbit coupling. The plasma frequency is Drude's, unscreened. All electrons are taken to have one mean free path λ, which isn't calculated. Correlations that make electrons heavier are left out."], "structure": {"cell": {"a": 5.85}, "sites": [["V", "4a", 0, 0, 0], ["Mn", "4c", 0.25, 0.25, 0.25], ["Ru", "4d", 0.75, 0.75, 0.75], ["Ge", "4b", 0.5, 0.5, 0.5]], "relaxed_in": "r²SCAN", "starting_structure": "a calculated one from the Open Quantum Materials Database"}, "values": {"plasma_frequency_eV": 1.96, "rms_fermi_velocity_1e5_m_per_s": 3.65, "resistivity_times_mean_free_path_1e-16_ohm_m2": 47.2}, "ground_state": {"method": "r²SCAN", "program": "dft", "energy_above_hull_meV_per_atom": 76, "magnetic_order": "none"}, "notes_on_the_results": {"notes": ["On their own k-mesh, these sums have 0.14 states per eV and atom at the Fermi level."]}, "run_times": {"this_property": ["r²SCAN single point with band energies, 5 runs (4 atoms, 1,024 k-points): from 7 s (bands at 56 k-points) to 14 s (bands at 320 k-points) on 4 vCPUs (AMD EPYC), summing to 58 s.", "BoltzTraP2, band interpolation and Boltzmann transport, 3 runs (4 atoms, 4 bands): from 3 s (145 irreducible k-points) to 6 s (328 irreducible k-points) on 4 vCPUs (AMD EPYC), summing to 13 s.", "Together these used 4.7 vCPU-minutes."]}}